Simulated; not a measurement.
{"formula": "HfRuPtAl", "space_group": "I-4m2", "property": "Mössbauer parameters", "of": {"nucleus": "99Ru"}, "method": {"name": "r²SCAN", "program": "dft", "known_error": "In our tests its isomer shifts missed 11 measured ones by 0.06 mm/s on average, of a range of 1.9."}, "notes": ["The parameters are for atoms at rest. Velocities are for the γ ray of 89.4 keV. The coupling is eQVzz, for the excited level's tabulated quadrupole moment Q of +231 mb (Stone, IAEA, INDC(NDS)-0833, 2021).", "The isomer shift is against Ru metal, from the density at the nucleus by a straight line that is fitted to the measured shifts of 11 sites. Four of those are complex ions, which we calculated in salts of our own choice. We haven't compared this nucleus's calculated couplings with measured ones.", "Spin–orbit coupling is left out, which can move the gradients at and beside Hf and Pt. In our tests it moved some heavy elements' by next to nothing, and Bi's in Bi₂Se₃ by over half."], "structure": {"cell": {"a": 4.251, "c": 6.939}, "sites": [["Hf", "2a", 0, 0, 0], ["Ru", "2c", 0, 0.5, 0.25], ["Pt", "2d", 0, 0.5, 0.75], ["Al", "2b", 0, 0, 0.5]], "relaxed_in": "r²SCAN", "starting_structure": "a calculated one from the Alexandria database"}, "values": {"sites": {"Ru": {"isomer_shift_mm_per_s": -0.36, "quadrupole_coupling_mm_per_s": 0.15, "Vzz_1e21_V_per_m2": 1.87, "asymmetry": 0, "Vzz_axis": "along c"}}}, "ground_state": {"method": "r²SCAN", "program": "dft", "energy_above_hull_meV_per_atom": 66, "magnetic_order": "none"}, "notes_on_the_results": {"notes": ["By Löwdin's projections, Ru's d orbitals hold 7.56 electrons, and dxy + dx²−y² − (dxz + dyz)/2 − dz² is −0.13, with z along the axis of Vzz. These counts move charge from anions to cations, so they compare only between sites with like neighbours, and to about 0.03 electron. A positive imbalance makes Vzz more positive, but uneven p orbitals, which aren't counted, often outweigh it.", "The remaining notes are on the crystal's structure and ground state.", "The crystal's relaxation began in space group F-43m with 4 atoms in the primitive cell, and didn't keep that symmetry."]}, "run_times": {"this_property": ["r²SCAN single point with electric field gradients (16 atoms, 768 k-points): 36 s on 16 vCPUs (Intel Xeon).", "r²SCAN single point with electric field gradients (16 atoms, 320 k-points): 86 s on 4 vCPUs (Intel Xeon).", "r²SCAN single point (16 atoms, 864 k-points): 58 s on 16 vCPUs (Intel Xeon).", "Together these used 31 vCPU-minutes."]}}